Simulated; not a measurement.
{"formula": "AgAlGeO4", "space_group": "I-4", "property": "infrared spectrum", "method": {"name": "r²SCAN, from the harmonic vibrations at Γ and the Born charges", "program": "dft", "known_error": "In our tests of r²SCAN on 200 measured infrared and Raman lines of 41 crystals, half of the frequencies were within 1.6% and nine in ten within 7%, soft ones worst, but no intensity was compared with a measurement."}, "notes": ["By symmetry, the optical modes are 3A, seen in Raman spectra alone; and 5B + 5E, seen in both Raman and infrared spectra.", "Only a few kinds of bond are examined in naming a mode's motion, so it may also stretch others.", "The lines are at their harmonic, transverse frequencies. Stability away from Γ wasn't calculated. Intensities are areas, averaged over directions and for a mole of the formula as it's written. A relative one has the largest as 100, and is null where symmetry forbids the line. Brackets give the direction of the field that is absorbed. Only the main shares of the kinetic energy are given.", "The remaining notes are on the crystal's structure and ground state.", "r²SCAN puts Cu's and Ag's filled d levels too high, so such a compound's gap is typically 0.8 to 1.5 eV too narrow, and can close."], "structure": {"cell": {"a": 5.059, "c": 7.82}, "sites": [["Ag", "2a", 0, 0, 0], ["Al", "2b", 0, 0, 0.5], ["Ge", "2c", 0, 0.5, 0.25], ["O", "8g", 0.1417, 0.2533, 0.3764]], "relaxed_in": "r²SCAN", "starting_structure": "a calculated one from the Alexandria database"}, "values": {"infrared_active_lines": 10, "strongest_line_cm-1": 848, "its_intensity_km_per_mol": 1319, "total_intensity_km_per_mol": 3919, "highest_polar_longitudinal_frequency_cm-1": 924, "lines": [{"frequency_cm-1": 72, "symmetry": "B (∥ c)", "relative_intensity": 2, "raman_active": true, "kinetic_energy": "Ag 60%, O 17%, Ge 15%"}, {"frequency_cm-1": 95, "symmetry": "E (⊥ c)", "relative_intensity": 2, "raman_active": true, "kinetic_energy": "Ag 51%, O 25%, Ge 21%"}, {"frequency_cm-1": 204, "symmetry": "E (⊥ c)", "relative_intensity": 3, "raman_active": true, "kinetic_energy": "O 84%"}, {"frequency_cm-1": 301, "symmetry": "B (∥ c)", "relative_intensity": 25, "raman_active": true, "kinetic_energy": "O 69%, Ge 31%"}, {"frequency_cm-1": 304, "symmetry": "A", "relative_intensity": null, "raman_active": true, "kinetic_energy": "O 100%"}, {"frequency_cm-1": 338, "symmetry": "E (⊥ c)", "relative_intensity": 27, "raman_active": true, "kinetic_energy": "O 45%, Ge 29%, Al 26%"}, {"frequency_cm-1": 381, "symmetry": "B (∥ c)", "relative_intensity": 10, "raman_active": true, "kinetic_energy": "O 64%, Al 33%"}, {"frequency_cm-1": 423, "symmetry": "A", "relative_intensity": null, "raman_active": true, "kinetic_energy": "O 100%"}, {"frequency_cm-1": 553, "symmetry": "B (∥ c)", "relative_intensity": 0, "raman_active": true, "kinetic_energy": "O 44%, Al 39%, Ge 17%"}, {"frequency_cm-1": 582, "symmetry": "E (⊥ c)", "relative_intensity": 66, "raman_active": true, "kinetic_energy": "Al 44%, O 40%, Ge 15%"}, {"frequency_cm-1": 833, "symmetry": "B (∥ c)", "relative_intensity": 62, "raman_active": true, "kinetic_energy": "O 83%", "motion": "stretches Ge–O and Al–O"}, {"frequency_cm-1": 848, "symmetry": "E (⊥ c)", "relative_intensity": 100, "raman_active": true, "kinetic_energy": "O 82%", "motion": "stretches Ge–O and Al–O"}, {"frequency_cm-1": 884, "symmetry": "A", "relative_intensity": null, "raman_active": true, "kinetic_energy": "O 100%", "motion": "stretches Ge–O and Al–O"}]}, "ground_state": {"method": "r²SCAN", "program": "dft", "energy_above_hull_meV_per_atom": 63, "magnetic_order": "none"}, "notes_on_the_results": {"notes": ["The Born charges, as means over directions and each element's atoms, are 1.27 for Ag, 2.76 for Al, 3.22 for Ge and −1.81 for O. A line's dipole needn't follow from the mean Born charges, since their principal values run from −2.52 to −1.18 for O."]}, "run_times": {"this_property": ["r²SCAN DFPT Γ-point phonons, permittivity and Born charges with their ground state (7 atoms, 144 k-points, further k-points of its own for the field's response): 38 s on 16 vCPUs (Intel Xeon)."]}}